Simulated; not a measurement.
{"formula": "Ca3Ag4Sn7", "space_group": "C2/m", "property": "orbital make-up of the electronic states", "method": {"name": "r²SCAN, with Löwdin's projections of the states", "program": "our DFT code", "known_error": "In our tests on 61 crystals, our DFT code and VASP agreed within 0.05 eV on a centre and 1 point on a share nine times in ten, but another choice of orbitals often changes a share by 10 to 60% of itself, and typically moves a centre by 0.1 eV, or by 0.3 for an early metal's d and 0.7 for a metal's p."}, "notes": ["Our DFT code projects the states on free atoms' orbitals, made orthogonal by Löwdin's method, and our own script averages over energy, so counts and shares are approximate.", "A shell's centre is the mean energy of the middle 80% of its filled states, over all its element's atoms, and its marks are the means around their 10% and 90% points. Its count includes its share of the bonds, so a formally empty shell has one too.", "Energies are from the Fermi level, and states are counted down to −12 eV, or −17 for Sn 5s and Sn 5p. A shell may have gaps between its marks, so its centre is a mean and needn't be a level. Weight in a distant band can pull a mark far out, and the centre too.", "Densities of states are of both spins, and are converged to about 5%, except beside narrow peaks and in dips. Those at the Fermi level are averaged over about 0.1 eV, so beside a steep edge they take in its tail.", "The rest of the states lies in shells that aren't named, such as most elements' outer s, or in no orbital, as between the atoms. Most metals' empty p shells aren't projected on, so their neighbours' counts and shares take in part of that weight.", "The empty d shell of Ca is projected on for the shares, and not for the counts.", "The d shell of Ca is wide enough to take in part of the neighbours' states, so its weight at the Fermi level can be too high.", "These states are calculated without spin–orbit coupling, which would split Sn 5p.", "The remaining notes are on the crystal's structure and ground state.", "r²SCAN puts grey tin, the reference for Sn, about 0.1 eV per atom too far below white tin, the metal (against the real difference in Mehl et al., arXiv:2010.07168). So a metal's formation energy can be about 0.1 eV too high for each Sn atom, as our fit to measured intermetallics also finds, with a wide scatter. That changes its energy above the hull only where elemental Sn is a competing phase."], "structure": {"cell": {"a": 16.978, "b": 4.706, "c": 10.89, "beta": 126.71}, "sites": [["Ca", "2a", 0, 0, 0], ["Ca", "4i", 0.3051, 0, 0.3154], ["Ag", "4i", 0.1472, 0, 0.4264], ["Ag", "4i", 0.3466, 0, 0.961], ["Sn", "2c", 0, 0, 0.5], ["Sn", "4i", 0.1595, 0, 0.898], ["Sn", "4i", 0.3403, 0, 0.7086], ["Sn", "4i", 0.4906, 0, 0.2905]], "relaxed_in": "r²SCAN", "starting_structure": "a calculated one from the Alexandria database"}, "values": {"filled_shells": {"Ag 4d": {"electrons_per_atom": 9.8, "centre_eV": -5.33, "lower_mark_eV": -6.0, "upper_mark_eV": -4.4}, "Sn 5s": {"electrons_per_atom": 1.6, "centre_eV": -7.32, "lower_mark_eV": -9.9, "upper_mark_eV": -2.3}, "Sn 5p": {"electrons_per_atom": 3.1, "centre_eV": -2.94, "lower_mark_eV": -6.9, "upper_mark_eV": -0.7}}, "states_at_the_fermi_level_per_eV_per_atom": 0.32, "mean_states_per_eV_per_atom_in_ranges_from_the_fermi_level": {"−1.5 to 0 eV": 0.4, "−0.3 to 0 eV": 0.28, "0 to 0.3 eV": 0.31, "0 to 1.5 eV": 0.36}, "shares_at_the_fermi_level_percent": {"Sn 5p": 58, "Ca 3d": 17, "Sn 5s": 10, "Ag 4d": 5, "the rest": 10}, "states_at_the_fermi_level_per_eV_per_atom_of_its_element": {"Ca 3d": 0.25, "Ag 4d": 0.057, "Sn 5s": 0.066, "Sn 5p": 0.38}}, "ground_state": {"method": "r²SCAN", "program": "our DFT code", "energy_above_hull_meV_per_atom": 59, "magnetic_order": "none"}, "notes_on_the_results": {"notes": ["Within 1.5 eV of the Fermi level the density of states, per eV and atom and averaged over about 0.1 eV, is highest (0.53) at the upper end of that range. Within 1.5 eV of the Fermi level it is lowest (0.26) at +0.35 eV."]}, "run_times": {"this_property": ["Our DFT code, r²SCAN single point with density of states, 2 runs (14 atoms, 8×8×8 k-mesh, 15×15×15 k-mesh for the density of states): 11 to 19 min each on 16 vCPUs (AMD EPYC).", "Of these, the runs added for the analysis of the shells (methods run: r²SCAN) used 5.0 vCPU-hours.", "Of these, the runs added for the analysis of the Fermi level (methods run: r²SCAN) used 2.9 vCPU-hours.", "A calculation may also rest on runs that weren't added for it."]}}